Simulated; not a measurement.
{"material": "amorphous Sr₀.₇Mg₀.₃O₁ on GaN", "family": "amorphous insulators on GaN and silicon carbide", "design": {"channel": "GaN", "host": "Sr", "guest": "Mg", "share": 0.3, "nitrogen": 0}, "what": "one periodic stack of amorphous Sr₀.₇Mg₀.₃O₁ and GaN(0001), with two interfaces", "formula": "Ga120Mg17Sr40H18N120O66", "method": "Quenched from the melt with the learned potential PET-MAD, and partly relaxed in r²SCAN with the channel's inner planes held. The barriers use this stack's line-up, HSE06 edges for the channel, and dielectric-dependent PBE0 edges for the vibrating glass. The channel is two mirrored halves, whose backs are capped with hydrogen and face each other across a gap.", "check_against_measurements": {"summary": "Barriers for holes were compared with 18 photoemission values from three groups, mostly of simple oxides on GaN. A change of insulator within one group's values was 0.63 eV off, against 1.03 eV for predicting no change, but among the metal oxides alone it was hardly better than predicting no change. Barriers for electrons failed the same check (1.6 eV off, no better than no change), and oxynitrides, the interface's own dipole and the other properties are unchecked.", "properties": {"barrier for holes": {"bar": "missed, with an error in a change of 0.63 eV, where 0.5 was allowed and predicting no change gives 1.03", "least_change_taken_as_resolved": "0.65 eV"}}, "failed": {"barrier for electrons": "an error in a change of 1.63 eV, against a bar of 0.50 and 1.60 for predicting no change"}}, "known_limit": "Against 12 measured cases on GaN and SiC, ten of this method's conduction edges were within about 0.8 eV, as often high as low. MgO's was about 3 eV too low, and that of an oxide of Al and Ti 1.5 eV too high. So a change in the barrier for electrons between insulators was no better than predicting none.", "caveats": ["By our own rule, a cell is partly crystallised if its cations' strongest Bragg peak is over half a perfect crystal's. Glassy ones have 0.15 to 0.4 of it, and some lie between.", "The hybrid's gaps of these glasses can miss those of real films by about 2 eV either way. Silica's is 9.9 eV against a measured 8.9 (Afanas'ev and Stesmans, 2000), and MgO's barriers on GaN are 2.3 eV for holes and 0.1 for electrons, against a measured 1.2 and 2.8 (Supardan and colleagues, 2019)."], "quench_ps": 13.8, "partly_crystallised": false, "strongest_bragg_peak_of_the_cations": 0.193, "barriers_ev": {"electrons": 1.063, "holes": 0.416}, "r2scan_gap_at_one_k_point_ev": 1.953, "largest_force_left_ev_angstrom": 0.089, "structure_from_learned_potential": {"lattice_angstrom": [[9.567, 5.524, 0.0], [-9.567, 5.524, 0.0], [0.0, 0.0, 51.295]], "sites_fractional": [["Ga", 0.9961, 0.5045, 0.542], ["Ga", 0.15, 0.8164, 0.5453], ["Ga", 0.0032, 0.9979, 0.5486], ["Ga", 0.1655, 0.3434, 0.5496], ["Ga", 0.3371, 0.675, 0.5483], ["Ga", 0.3274, 0.166, 0.5507], ["Ga", 0.5085, 0.4982, 0.5478], ["Ga", 0.668, 0.8332, 0.5459], ["Ga", 0.4953, 0.9937, 0.55], ["Ga", 0.6566, 0.3257, 0.5395], ["Ga", 0.8473, 0.6687, 0.5449], ["Ga", 0.8324, 0.1648, 0.549], ["N", 0.1666, 0.6619, 0.5326], ["N", 0.324, 0.9925, 0.5374], ["N", 0.1647, 0.1732, 0.5365], ["N", 0.3399, 0.5057, 0.5366], ["N", 0.5023, 0.8363, 0.5338], ["N", 0.4911, 0.3253, 0.5334], ["N", 0.6754, 0.6663, 0.5347], ["N", 0.8373, 0.0023, 0.5352], ["N", 0.6636, 0.1615, 0.5351], ["N", 0.8246, 0.4926, 0.5329], ["N", 0.0006, 0.8373, 0.5317], ["N", 0.9959, 0.335, 0.535], ["Ga", 0.1686, 0.6674, 0.4951], ["Ga", 0.3328, 0.9999, 0.4979], ["Ga", 0.1664, 0.1675, 0.4978], ["Ga", 0.3339, 0.501, 0.4976], ["Ga", 0.5, 0.8338, 0.4965], ["Ga", 0.4961, 0.3322, 0.4955], ["Ga", 0.6674, 0.6668, 0.4965], ["Ga", 0.8346, 0.0001, 0.497], ["Ga", 0.6664, 0.163, 0.4962], ["Ga", 0.8328, 0.5003, 0.4943], ["Ga", 0.0005, 0.8351, 0.4949], ["Ga", 0.9999, 0.3319, 0.4964], ["N", 0.0, 0.5, 0.4839], ["N", 0.1667, 0.8333, 0.4839], ["N", 0.0, 0.0, 0.4839], ["N", 0.1667, 0.3333, 0.4839], ["N", 0.3333, 0.6667, 0.4839], ["N", 0.3333, 0.1667, 0.4839], ["N", 0.5, 0.5, 0.4839], ["N", 0.6667, 0.8333, 0.4839], ["N", 0.5, 0.0, 0.4839], ["N", 0.6667, 0.3333, 0.4839], ["N", 0.8333, 0.6667, 0.4839], ["N", 0.8333, 0.1667, 0.4839], ["Ga", 0.0, 0.5, 0.4457], ["Ga", 0.1667, 0.8333, 0.4457], ["Ga", 0.0, 0.0, 0.4457], ["Ga", 0.1667, 0.3333, 0.4457], ["Ga", 0.3333, 0.6667, 0.4457], ["Ga", 0.3333, 0.1667, 0.4457], ["Ga", 0.5, 0.5, 0.4457], ["Ga", 0.6667, 0.8333, 0.4457], ["Ga", 0.5, 0.0, 0.4457], ["Ga", 0.6667, 0.3333, 0.4457], ["Ga", 0.8333, 0.6667, 0.4457], ["Ga", 0.8333, 0.1667, 0.4457], ["N", 0.1667, 0.6667, 0.4332], ["N", 0.3333, 1.0, 0.4332], ["N", 0.1667, 0.1667, 0.4332], ["N", 0.3333, 0.5, 0.4332], ["N", 0.5, 0.8333, 0.4332], ["N", 0.5, 0.3333, 0.4332], ["N", 0.6667, 0.6667, 0.4332], ["N", 0.8333, 1.0, 0.4332], ["N", 0.6667, 0.1667, 0.4332], ["N", 0.8333, 0.5, 0.4332], ["N", 0.0, 0.8333, 0.4332], ["N", 1.0, 0.3333, 0.4332], ["Ga", 0.1667, 0.6667, 0.3951], ["Ga", 0.3333, 1.0, 0.3951], ["Ga", 0.1667, 0.1667, 0.3951], ["Ga", 0.3333, 0.5, 0.3951], ["Ga", 0.5, 0.8333, 0.3951], ["Ga", 0.5, 0.3333, 0.3951], ["Ga", 0.6667, 0.6667, 0.3951], ["Ga", 0.8333, 1.0, 0.3951], ["Ga", 0.6667, 0.1667, 0.3951], ["Ga", 0.8333, 0.5, 0.3951], ["Ga", 0.0, 0.8333, 0.3951], ["Ga", 1.0, 0.3333, 0.3951], ["N", 0.0, 0.5, 0.3826], ["N", 0.1667, 0.8333, 0.3826], ["N", 0.0, 0.0, 0.3826], ["N", 0.1667, 0.3333, 0.3826], ["N", 0.3333, 0.6667, 0.3826], ["N", 0.3333, 0.1667, 0.3826], ["N", 0.5, 0.5, 0.3826], ["N", 0.6667, 0.8333, 0.3826], ["N", 0.5, 0.0, 0.3826], ["N", 0.6667, 0.3333, 0.3826], ["N", 0.8333, 0.6667, 0.3826], ["N", 0.8333, 0.1667, 0.3826], ["Ga", 0.0, 0.5, 0.3445], ["Ga", 0.1667, 0.8333, 0.3445], ["Ga", 0.0, 0.0, 0.3445], ["Ga", 0.1667, 0.3333, 0.3445], ["Ga", 0.3333, 0.6667, 0.3445], ["Ga", 0.3333, 0.1667, 0.3445], ["Ga", 0.5, 0.5, 0.3445], ["Ga", 0.6667, 0.8333, 0.3445], ["Ga", 0.5, 0.0, 0.3445], ["Ga", 0.6667, 0.3333, 0.3445], ["Ga", 0.8333, 0.6667, 0.3445], ["Ga", 0.8333, 0.1667, 0.3445], ["N", 0.1667, 0.6667, 0.332], ["N", 0.3333, 1.0, 0.332], ["N", 0.1667, 0.1667, 0.332], ["N", 0.3333, 0.5, 0.332], ["N", 0.5, 0.8333, 0.332], ["N", 0.5, 0.3333, 0.332], ["N", 0.6667, 0.6667, 0.332], ["N", 0.8333, 1.0, 0.332], ["N", 0.6667, 0.1667, 0.332], ["N", 0.8333, 0.5, 0.332], ["N", 0.0, 0.8333, 0.332], ["N", 1.0, 0.3333, 0.332], ["H", 0.3333, 1.0, 0.3121], ["H", 0.1667, 0.1667, 0.3121], ["H", 0.3333, 0.5, 0.3121], ["H", 0.5, 0.8333, 0.3121], ["H", 0.6667, 0.6667, 0.3121], ["H", 0.6667, 0.1667, 0.3121], ["H", 0.8333, 0.5, 0.3121], ["H", 0.0, 0.8333, 0.3121], ["H", 1.0, 0.3333, 0.3121], ["Ga", 0.0101, 0.502, 0.9997], ["Ga", 0.1697, 0.8372, 0.997], ["Ga", 0.0053, 0.0026, 0.0095], ["Ga", 0.1622, 0.3237, 0.9995], ["Ga", 0.336, 0.6666, 0.0101], ["Ga", 0.3397, 0.1688, 0.9992], ["Ga", 0.5, 0.5057, 0.9996], ["Ga", 0.6684, 0.835, 0.9988], ["Ga", 0.4976, 0.9964, 0.9975], ["Ga", 0.6783, 0.3384, 0.9979], ["Ga", 0.835, 0.6756, 0.999], ["Ga", 0.8348, 0.1672, 0.997], ["N", 0.1702, 0.6722, 0.0132], ["N", 0.3346, 0.9999, 0.0117], ["N", 0.175, 0.1677, 0.0143], ["N", 0.3283, 0.4939, 0.0129], ["N", 0.5039, 0.8351, 0.0136], ["N", 0.508, 0.3395, 0.0114], ["N", 0.6668, 0.6698, 0.0127], ["N", 0.836, 0.0026, 0.0124], ["N", 0.6671, 0.1652, 0.0107], ["N", 0.8427, 0.5083, 0.011], ["N", 0.0054, 0.8344, 0.0132], ["N", 0.9987, 0.3306, 0.0125], ["Ga", 0.1639, 0.6674, 0.0515], ["Ga", 0.3335, 0.9998, 0.0497], ["Ga", 0.1706, 0.1692, 0.0521], ["Ga", 0.333, 0.4963, 0.0516], ["Ga", 0.5035, 0.8372, 0.0516], ["Ga", 0.502, 0.334, 0.0497], ["Ga", 0.6668, 0.667, 0.0503], ["Ga", 0.8311, 0.001, 0.0511], ["Ga", 0.6667, 0.167, 0.0493], ["Ga", 0.8338, 0.5005, 0.0496], ["Ga", 0.0007, 0.8304, 0.0514], ["Ga", 0.999, 0.3324, 0.0501], ["N", 0.0, 0.5, 0.0631], ["N", 0.1667, 0.8333, 0.0631], ["N", 0.0, 0.0, 0.0631], ["N", 0.1667, 0.3333, 0.0631], ["N", 0.3333, 0.6667, 0.0631], ["N", 0.3333, 0.1667, 0.0631], ["N", 0.5, 0.5, 0.0631], ["N", 0.6667, 0.8333, 0.0631], ["N", 0.5, 0.0, 0.0631], ["N", 0.6667, 0.3333, 0.0631], ["N", 0.8333, 0.6667, 0.0631], ["N", 0.8333, 0.1667, 0.0631], ["Ga", 0.0, 0.5, 0.1013], ["Ga", 0.1667, 0.8333, 0.1013], ["Ga", 0.0, 0.0, 0.1013], ["Ga", 0.1667, 0.3333, 0.1013], ["Ga", 0.3333, 0.6667, 0.1013], ["Ga", 0.3333, 0.1667, 0.1013], ["Ga", 0.5, 0.5, 0.1013], ["Ga", 0.6667, 0.8333, 0.1013], ["Ga", 0.5, 0.0, 0.1013], ["Ga", 0.6667, 0.3333, 0.1013], ["Ga", 0.8333, 0.6667, 0.1013], ["Ga", 0.8333, 0.1667, 0.1013], ["N", 0.1667, 0.6667, 0.1137], ["N", 0.3333, 1.0, 0.1137], ["N", 0.1667, 0.1667, 0.1137], ["N", 0.3333, 0.5, 0.1137], ["N", 0.5, 0.8333, 0.1137], ["N", 0.5, 0.3333, 0.1137], ["N", 0.6667, 0.6667, 0.1137], ["N", 0.8333, 1.0, 0.1137], ["N", 0.6667, 0.1667, 0.1137], ["N", 0.8333, 0.5, 0.1137], ["N", 0.0, 0.8333, 0.1137], ["N", 1.0, 0.3333, 0.1137], ["Ga", 0.1667, 0.6667, 0.1519], ["Ga", 0.3333, 1.0, 0.1519], ["Ga", 0.1667, 0.1667, 0.1519], ["Ga", 0.3333, 0.5, 0.1519], ["Ga", 0.5, 0.8333, 0.1519], ["Ga", 0.5, 0.3333, 0.1519], ["Ga", 0.6667, 0.6667, 0.1519], ["Ga", 0.8333, 1.0, 0.1519], ["Ga", 0.6667, 0.1667, 0.1519], ["Ga", 0.8333, 0.5, 0.1519], ["Ga", 0.0, 0.8333, 0.1519], ["Ga", 1.0, 0.3333, 0.1519], ["N", 0.0, 0.5, 0.1644], ["N", 0.1667, 0.8333, 0.1644], ["N", 0.0, 0.0, 0.1644], ["N", 0.1667, 0.3333, 0.1644], ["N", 0.3333, 0.6667, 0.1644], ["N", 0.3333, 0.1667, 0.1644], ["N", 0.5, 0.5, 0.1644], ["N", 0.6667, 0.8333, 0.1644], ["N", 0.5, 0.0, 0.1644], ["N", 0.6667, 0.3333, 0.1644], ["N", 0.8333, 0.6667, 0.1644], ["N", 0.8333, 0.1667, 0.1644], ["Ga", 0.0, 0.5, 0.2025], ["Ga", 0.1667, 0.8333, 0.2025], ["Ga", 0.0, 0.0, 0.2025], ["Ga", 0.1667, 0.3333, 0.2025], ["Ga", 0.3333, 0.6667, 0.2025], ["Ga", 0.3333, 0.1667, 0.2025], ["Ga", 0.5, 0.5, 0.2025], ["Ga", 0.6667, 0.8333, 0.2025], ["Ga", 0.5, 0.0, 0.2025], ["Ga", 0.6667, 0.3333, 0.2025], ["Ga", 0.8333, 0.6667, 0.2025], ["Ga", 0.8333, 0.1667, 0.2025], ["N", 0.1667, 0.6667, 0.215], ["N", 0.3333, 1.0, 0.215], ["N", 0.1667, 0.1667, 0.215], ["N", 0.3333, 0.5, 0.215], ["N", 0.5, 0.8333, 0.215], ["N", 0.5, 0.3333, 0.215], ["N", 0.6667, 0.6667, 0.215], ["N", 0.8333, 1.0, 0.215], ["N", 0.6667, 0.1667, 0.215], ["N", 0.8333, 0.5, 0.215], ["N", 0.0, 0.8333, 0.215], ["N", 1.0, 0.3333, 0.215], ["H", 0.3333, 1.0, 0.2349], ["H", 0.1667, 0.1667, 0.2349], ["H", 0.3333, 0.5, 0.2349], ["H", 0.5, 0.8333, 0.2349], ["H", 0.6667, 0.6667, 0.2349], ["H", 0.6667, 0.1667, 0.2349], ["H", 0.8333, 0.5, 0.2349], ["H", 0.0, 0.8333, 0.2349], ["H", 1.0, 0.3333, 0.2349], ["O", 0.8471, 0.1612, 0.7943], ["Sr", 0.4895, 0.9244, 0.8799], ["O", 0.7843, 0.9458, 0.9131], ["Sr", 0.8122, 0.3232, 0.8253], ["O", 0.8364, 0.6839, 0.8993], ["O", 0.5559, 0.8516, 0.6871], ["O", 0.5856, 0.589, 0.7475], ["O", 0.6797, 0.1881, 0.6718], ["O", 0.3542, 0.1861, 0.9641], ["Sr", 0.8407, 0.9753, 0.6089], ["Sr", 0.3381, 0.3753, 0.6082], ["O", 0.608, 0.0967, 0.9146], ["O", 0.3288, 0.3869, 0.8643], ["O", 0.9704, 0.5806, 0.6804], ["O", 0.2534, 0.6032, 0.8335], ["O", 0.5512, 0.4806, 0.5812], ["Sr", 0.4875, 0.3293, 0.8309], ["O", 0.84, 0.1669, 0.5844], ["O", 0.0087, 0.9481, 0.5824], ["O", 0.4795, 0.0507, 0.7314], ["Sr", 0.4969, 0.7099, 0.8239], ["Mg", 0.0014, 0.5859, 0.7172], ["Sr", 0.6651, 0.6904, 0.937], ["O", 0.5271, 0.361, 0.9182], ["Sr", 0.2915, 0.7065, 0.9489], ["O", 0.4839, 0.5105, 0.9641], ["Sr", 0.3434, 0.0216, 0.9327], ["Mg", 0.2766, 0.9664, 0.7277], ["Sr", 0.8469, 0.7002, 0.8354], ["Mg", 0.818, 0.8467, 0.8843], ["Sr", 0.5994, 0.7016, 0.6566], ["O", 0.457, 0.6272, 0.6191], ["Mg", 0.0987, 0.6333, 0.8259], ["Sr", 0.2999, 0.9748, 0.6061], ["Mg", 0.9943, 0.2866, 0.6071], ["O", 0.1166, 0.8101, 0.8131], ["Mg", 0.4254, 0.5461, 0.7715], ["O", 0.819, 0.8082, 0.6893], ["O", 0.177, 0.986, 0.7589], ["O", 0.7984, 0.7882, 0.793], ["O", 0.0096, 0.6096, 0.8598], ["O", 0.9196, 0.3915, 0.7281], ["Sr", 0.4702, 0.2016, 0.6788], ["Sr", 0.6097, 0.0398, 0.7813], ["Sr", 0.267, 0.2938, 0.9281], ["O", 0.6323, 0.9435, 0.6306], ["O", 0.0253, 0.1914, 0.6358], ["Sr", 0.0173, 0.032, 0.6683], ["Mg", 0.662, 0.0101, 0.9441], ["O", 0.3352, 0.1811, 0.5857], ["O", 0.9067, 0.6666, 0.7406], ["O", 0.7171, 0.9327, 0.7393], ["O", 0.2493, 0.1614, 0.8168], ["O", 0.8456, 0.7252, 0.9648], ["Mg", 0.6713, 0.7842, 0.7646], ["Mg", 0.7421, 0.921, 0.7016], ["O", 0.847, 0.4056, 0.9084], ["Mg", 0.5203, 0.3613, 0.9556], ["O", 0.0582, 0.5092, 0.9652], ["Sr", 0.9263, 0.5941, 0.9415], ["O", 0.3207, 0.7378, 0.5805], ["Mg", 0.6638, 0.2913, 0.923], ["Sr", 0.6724, 0.1757, 0.6153], ["Sr", 0.713, 0.5811, 0.7085], ["O", 0.9903, 0.6711, 0.5711], ["Sr", 0.1056, 0.725, 0.7689], ["Mg", 0.8433, 0.5208, 0.881], ["O", 0.6935, 0.3648, 0.9621], ["Sr", 0.5599, 0.5152, 0.8811], ["O", 0.4781, 0.9558, 0.963], ["Mg", 0.9619, 0.7778, 0.6012], ["Mg", 0.5604, 0.9847, 0.6615], ["O", 0.5909, 0.4564, 0.6692], ["Sr", 0.0471, 0.9704, 0.7987], ["Sr", 0.1991, 0.3668, 0.8218], ["O", 0.65, 0.8158, 0.5808], ["Sr", 0.8667, 0.1985, 0.8961], ["Sr", 0.7317, 0.1651, 0.7181], ["O", 0.5129, 0.0107, 0.5852], ["O", 0.0919, 0.3469, 0.915], ["Sr", 0.3542, 0.2326, 0.7723], ["O", 0.1436, 0.0456, 0.9139], ["O", 0.9154, 0.3938, 0.6242], ["O", 0.2394, 0.3813, 0.7723], ["O", 0.6509, 0.7514, 0.8618], ["Sr", 0.822, 0.5439, 0.6454], ["O", 0.3308, 0.0131, 0.8675], ["O", 0.0897, 0.7725, 0.6266], ["Sr", 0.9618, 0.9942, 0.9454], ["O", 0.6694, 0.8581, 0.9642], ["Sr", 0.8122, 0.0183, 0.8328], ["O", 0.1879, 0.0073, 0.6974], ["O", 0.7889, 0.7238, 0.6209], ["O", 0.1269, 0.2634, 0.9662], ["O", 0.277, 0.7545, 0.9057], ["Sr", 0.1805, 0.8107, 0.6719], ["Sr", 0.183, 0.1327, 0.8677], ["O", 0.8367, 0.1641, 0.9609], ["O", 0.9689, 0.5119, 0.7971], ["Sr", 0.1149, 0.8275, 0.8851], ["Sr", 0.008, 0.3473, 0.7663], ["O", 0.9563, 0.2526, 0.8521], ["O", 0.3995, 0.0072, 0.6496], ["O", 0.9016, 0.108, 0.6958], ["O", 0.9591, 0.9286, 0.8553], ["O", 0.5678, 0.9673, 0.8305], ["Sr", 0.3544, 0.9911, 0.8235], ["Mg", 0.5019, 0.823, 0.6015], ["Sr", 0.4454, 0.8052, 0.7286], ["Sr", 0.1643, 0.5137, 0.8784], ["Sr", 0.9369, 0.3155, 0.6696], ["Sr", 0.7276, 0.5404, 0.7765], ["O", 0.1614, 0.8188, 0.9617], ["O", 0.7046, 0.4581, 0.8531], ["Sr", 0.1238, 0.596, 0.6054], ["Sr", 0.9782, 0.9137, 0.7284], ["Mg", 0.0135, 0.3318, 0.9494], ["O", 0.1551, 0.3876, 0.5842], ["Mg", 0.6214, 0.6517, 0.5993], ["O", 0.5599, 0.2284, 0.7963], ["O", 0.2027, 0.7554, 0.7238], ["O", 0.4832, 0.7524, 0.7754], ["O", 0.5009, 0.4988, 0.8025]]}, "structure_after_r2scan": {"lattice_angstrom": [[9.567, 5.524, 0.0], [-9.567, 5.524, 0.0], [0.0, 0.0, 51.295]], "sites_fractional": [["Ga", 0.9966, 0.5111, 0.5453], ["Ga", 0.1521, 0.8165, 0.5449], ["Ga", 0.0038, 0.9948, 0.5485], ["Ga", 0.1653, 0.3445, 0.5495], ["Ga", 0.3352, 0.6754, 0.5485], ["Ga", 0.3274, 0.1658, 0.5505], ["Ga", 0.5046, 0.4971, 0.5474], ["Ga", 0.668, 0.8325, 0.5461], ["Ga", 0.4971, 0.9948, 0.5499], ["Ga", 0.6572, 0.326, 0.5399], ["Ga", 0.8456, 0.6667, 0.5444], ["Ga", 0.835, 0.1649, 0.5491], ["N", 0.1673, 0.6622, 0.5325], ["N", 0.3255, 0.9933, 0.5372], ["N", 0.1638, 0.1724, 0.5366], ["N", 0.3384, 0.5063, 0.5361], ["N", 0.5025, 0.8359, 0.5341], ["N", 0.4913, 0.3252, 0.5334], ["N", 0.674, 0.6653, 0.5347], ["N", 0.838, 0.0009, 0.5353], ["N", 0.6654, 0.1621, 0.5353], ["N", 0.8241, 0.4916, 0.5326], ["N", 0.0008, 0.8346, 0.5315], ["N", 0.996, 0.3391, 0.5358], ["Ga", 0.168, 0.6665, 0.4954], ["Ga", 0.3327, 0.9998, 0.4979], ["Ga", 0.1662, 0.1677, 0.498], ["Ga", 0.3335, 0.5013, 0.4977], ["Ga", 0.4998, 0.8336, 0.4967], ["Ga", 0.4964, 0.3321, 0.4957], ["Ga", 0.6674, 0.6667, 0.4966], ["Ga", 0.8347, 0.0001, 0.4972], ["Ga", 0.6667, 0.1633, 0.4965], ["Ga", 0.8334, 0.5, 0.4947], ["Ga", 0.0006, 0.8349, 0.4949], ["Ga", 0.9998, 0.3336, 0.4973], ["N", 0.0, 0.5, 0.4839], ["N", 0.1667, 0.8333, 0.4839], ["N", 0.0, 0.0, 0.4839], ["N", 0.1667, 0.3333, 0.4839], ["N", 0.3333, 0.6667, 0.4839], ["N", 0.3333, 0.1667, 0.4839], ["N", 0.5, 0.5, 0.4839], ["N", 0.6667, 0.8333, 0.4839], ["N", 0.5, 0.0, 0.4839], ["N", 0.6667, 0.3333, 0.4839], ["N", 0.8333, 0.6667, 0.4839], ["N", 0.8333, 0.1667, 0.4839], ["Ga", 0.0, 0.5, 0.4457], ["Ga", 0.1667, 0.8333, 0.4457], ["Ga", 0.0, 0.0, 0.4457], ["Ga", 0.1667, 0.3333, 0.4457], ["Ga", 0.3333, 0.6667, 0.4457], ["Ga", 0.3333, 0.1667, 0.4457], ["Ga", 0.5, 0.5, 0.4457], ["Ga", 0.6667, 0.8333, 0.4457], ["Ga", 0.5, 0.0, 0.4457], ["Ga", 0.6667, 0.3333, 0.4457], ["Ga", 0.8333, 0.6667, 0.4457], ["Ga", 0.8333, 0.1667, 0.4457], ["N", 0.1667, 0.6667, 0.4332], ["N", 0.3333, 1.0, 0.4332], ["N", 0.1667, 0.1667, 0.4332], ["N", 0.3333, 0.5, 0.4332], ["N", 0.5, 0.8333, 0.4332], ["N", 0.5, 0.3333, 0.4332], ["N", 0.6667, 0.6667, 0.4332], ["N", 0.8333, 1.0, 0.4332], ["N", 0.6667, 0.1667, 0.4332], ["N", 0.8333, 0.5, 0.4332], ["N", 0.0, 0.8333, 0.4332], ["N", 1.0, 0.3333, 0.4332], ["Ga", 0.1667, 0.6667, 0.3951], ["Ga", 0.3333, 1.0, 0.3951], ["Ga", 0.1667, 0.1667, 0.3951], ["Ga", 0.3333, 0.5, 0.3951], ["Ga", 0.5, 0.8333, 0.3951], ["Ga", 0.5, 0.3333, 0.3951], ["Ga", 0.6667, 0.6667, 0.3951], ["Ga", 0.8333, 1.0, 0.3951], ["Ga", 0.6667, 0.1667, 0.3951], ["Ga", 0.8333, 0.5, 0.3951], ["Ga", 0.0, 0.8333, 0.3951], ["Ga", 1.0, 0.3333, 0.3951], ["N", 0.0, 0.5, 0.3826], ["N", 0.1667, 0.8333, 0.3826], ["N", 0.0, 0.0, 0.3826], ["N", 0.1667, 0.3333, 0.3826], ["N", 0.3333, 0.6667, 0.3826], ["N", 0.3333, 0.1667, 0.3826], ["N", 0.5, 0.5, 0.3826], ["N", 0.6667, 0.8333, 0.3826], ["N", 0.5, 0.0, 0.3826], ["N", 0.6667, 0.3333, 0.3826], ["N", 0.8333, 0.6667, 0.3826], ["N", 0.8333, 0.1667, 0.3826], ["Ga", 0.0, 0.5, 0.3445], ["Ga", 0.1667, 0.8333, 0.3445], ["Ga", 0.0, 0.0, 0.3445], ["Ga", 0.1667, 0.3333, 0.3445], ["Ga", 0.3333, 0.6667, 0.3445], ["Ga", 0.3333, 0.1667, 0.3445], ["Ga", 0.5, 0.5, 0.3445], ["Ga", 0.6667, 0.8333, 0.3445], ["Ga", 0.5, 0.0, 0.3445], ["Ga", 0.6667, 0.3333, 0.3445], ["Ga", 0.8333, 0.6667, 0.3445], ["Ga", 0.8333, 0.1667, 0.3445], ["N", 0.1667, 0.6667, 0.332], ["N", 0.3333, 1.0, 0.332], ["N", 0.1667, 0.1667, 0.332], ["N", 0.3333, 0.5, 0.332], ["N", 0.5, 0.8333, 0.332], ["N", 0.5, 0.3333, 0.332], ["N", 0.6667, 0.6667, 0.332], ["N", 0.8333, 1.0, 0.332], ["N", 0.6667, 0.1667, 0.332], ["N", 0.8333, 0.5, 0.332], ["N", 0.0, 0.8333, 0.332], ["N", 1.0, 0.3333, 0.332], ["H", 0.3333, 1.0, 0.3121], ["H", 0.1667, 0.1667, 0.3121], ["H", 0.3333, 0.5, 0.3121], ["H", 0.5, 0.8333, 0.3121], ["H", 0.6667, 0.6667, 0.3121], ["H", 0.6667, 0.1667, 0.3121], ["H", 0.8333, 0.5, 0.3121], ["H", 0.0, 0.8333, 0.3121], ["H", 1.0, 0.3333, 0.3121], ["Ga", 0.007, 0.5012, 0.9995], ["Ga", 0.167, 0.8365, 0.9972], ["Ga", 0.0037, 0.0027, 0.0088], ["Ga", 0.1592, 0.3231, 0.9994], ["Ga", 0.3344, 0.6667, 0.0097], ["Ga", 0.3364, 0.1676, 0.9992], ["Ga", 0.4972, 0.5058, 0.9998], ["Ga", 0.6663, 0.8346, 0.9986], ["Ga", 0.4941, 0.9954, 0.9974], ["Ga", 0.6752, 0.3382, 0.9976], ["Ga", 0.8326, 0.6746, 0.9988], ["Ga", 0.8312, 0.1665, 0.9971], ["N", 0.1682, 0.6713, 0.0131], ["N", 0.3322, 0.9994, 0.0119], ["N", 0.1728, 0.1677, 0.0142], ["N", 0.3257, 0.4937, 0.013], ["N", 0.5024, 0.8349, 0.0135], ["N", 0.5053, 0.339, 0.0114], ["N", 0.6648, 0.6695, 0.0126], ["N", 0.8343, 0.0024, 0.0123], ["N", 0.664, 0.1649, 0.0107], ["N", 0.8402, 0.5074, 0.0111], ["N", 0.0028, 0.8342, 0.0131], ["N", 0.996, 0.3301, 0.0125], ["Ga", 0.1637, 0.6673, 0.0513], ["Ga", 0.3333, 0.9998, 0.0496], ["Ga", 0.1702, 0.169, 0.0518], ["Ga", 0.3326, 0.4963, 0.0515], ["Ga", 0.5033, 0.8371, 0.0514], ["Ga", 0.5017, 0.334, 0.0495], ["Ga", 0.6666, 0.6671, 0.0502], ["Ga", 0.831, 0.001, 0.0509], ["Ga", 0.6661, 0.1669, 0.0491], ["Ga", 0.8335, 0.5005, 0.0494], ["Ga", 0.0005, 0.8308, 0.0512], ["Ga", 0.9986, 0.3324, 0.05], ["N", 0.0, 0.5, 0.0631], ["N", 0.1667, 0.8333, 0.0631], ["N", 0.0, 0.0, 0.0631], ["N", 0.1667, 0.3333, 0.0631], ["N", 0.3333, 0.6667, 0.0631], ["N", 0.3333, 0.1667, 0.0631], ["N", 0.5, 0.5, 0.0631], ["N", 0.6667, 0.8333, 0.0631], ["N", 0.5, 0.0, 0.0631], ["N", 0.6667, 0.3333, 0.0631], ["N", 0.8333, 0.6667, 0.0631], ["N", 0.8333, 0.1667, 0.0631], ["Ga", 0.0, 0.5, 0.1013], ["Ga", 0.1667, 0.8333, 0.1013], ["Ga", 0.0, 0.0, 0.1013], ["Ga", 0.1667, 0.3333, 0.1013], ["Ga", 0.3333, 0.6667, 0.1013], ["Ga", 0.3333, 0.1667, 0.1013], ["Ga", 0.5, 0.5, 0.1013], ["Ga", 0.6667, 0.8333, 0.1013], ["Ga", 0.5, 0.0, 0.1013], ["Ga", 0.6667, 0.3333, 0.1013], ["Ga", 0.8333, 0.6667, 0.1013], ["Ga", 0.8333, 0.1667, 0.1013], ["N", 0.1667, 0.6667, 0.1137], ["N", 0.3333, 1.0, 0.1137], ["N", 0.1667, 0.1667, 0.1137], ["N", 0.3333, 0.5, 0.1137], ["N", 0.5, 0.8333, 0.1137], ["N", 0.5, 0.3333, 0.1137], ["N", 0.6667, 0.6667, 0.1137], ["N", 0.8333, 1.0, 0.1137], ["N", 0.6667, 0.1667, 0.1137], ["N", 0.8333, 0.5, 0.1137], ["N", 0.0, 0.8333, 0.1137], ["N", 1.0, 0.3333, 0.1137], ["Ga", 0.1667, 0.6667, 0.1519], ["Ga", 0.3333, 1.0, 0.1519], ["Ga", 0.1667, 0.1667, 0.1519], ["Ga", 0.3333, 0.5, 0.1519], ["Ga", 0.5, 0.8333, 0.1519], ["Ga", 0.5, 0.3333, 0.1519], ["Ga", 0.6667, 0.6667, 0.1519], ["Ga", 0.8333, 1.0, 0.1519], ["Ga", 0.6667, 0.1667, 0.1519], ["Ga", 0.8333, 0.5, 0.1519], ["Ga", 0.0, 0.8333, 0.1519], ["Ga", 1.0, 0.3333, 0.1519], ["N", 0.0, 0.5, 0.1644], ["N", 0.1667, 0.8333, 0.1644], ["N", 0.0, 0.0, 0.1644], ["N", 0.1667, 0.3333, 0.1644], ["N", 0.3333, 0.6667, 0.1644], ["N", 0.3333, 0.1667, 0.1644], ["N", 0.5, 0.5, 0.1644], ["N", 0.6667, 0.8333, 0.1644], ["N", 0.5, 0.0, 0.1644], ["N", 0.6667, 0.3333, 0.1644], ["N", 0.8333, 0.6667, 0.1644], ["N", 0.8333, 0.1667, 0.1644], ["Ga", 0.0, 0.5, 0.2025], ["Ga", 0.1667, 0.8333, 0.2025], ["Ga", 0.0, 0.0, 0.2025], ["Ga", 0.1667, 0.3333, 0.2025], ["Ga", 0.3333, 0.6667, 0.2025], ["Ga", 0.3333, 0.1667, 0.2025], ["Ga", 0.5, 0.5, 0.2025], ["Ga", 0.6667, 0.8333, 0.2025], ["Ga", 0.5, 0.0, 0.2025], ["Ga", 0.6667, 0.3333, 0.2025], ["Ga", 0.8333, 0.6667, 0.2025], ["Ga", 0.8333, 0.1667, 0.2025], ["N", 0.1667, 0.6667, 0.215], ["N", 0.3333, 1.0, 0.215], ["N", 0.1667, 0.1667, 0.215], ["N", 0.3333, 0.5, 0.215], ["N", 0.5, 0.8333, 0.215], ["N", 0.5, 0.3333, 0.215], ["N", 0.6667, 0.6667, 0.215], ["N", 0.8333, 1.0, 0.215], ["N", 0.6667, 0.1667, 0.215], ["N", 0.8333, 0.5, 0.215], ["N", 0.0, 0.8333, 0.215], ["N", 1.0, 0.3333, 0.215], ["H", 0.3333, 1.0, 0.2349], ["H", 0.1667, 0.1667, 0.2349], ["H", 0.3333, 0.5, 0.2349], ["H", 0.5, 0.8333, 0.2349], ["H", 0.6667, 0.6667, 0.2349], ["H", 0.6667, 0.1667, 0.2349], ["H", 0.8333, 0.5, 0.2349], ["H", 0.0, 0.8333, 0.2349], ["H", 1.0, 0.3333, 0.2349], ["O", 0.8306, 0.1679, 0.7936], ["Sr", 0.4743, 0.9239, 0.881], ["O", 0.7693, 0.9427, 0.9121], ["Sr", 0.7926, 0.3258, 0.8257], ["O", 0.8208, 0.6825, 0.8995], ["O", 0.5601, 0.8458, 0.6865], ["O", 0.5756, 0.5744, 0.7487], ["O", 0.6844, 0.1842, 0.6729], ["O", 0.3465, 0.1826, 0.9641], ["Sr", 0.85, 0.9694, 0.6094], ["Sr", 0.329, 0.36, 0.6095], ["O", 0.5965, 0.0961, 0.9152], ["O", 0.3077, 0.3766, 0.8653], ["O", 0.0042, 0.572, 0.6783], ["O", 0.2253, 0.5839, 0.8349], ["O", 0.5354, 0.4771, 0.5812], ["Sr", 0.4697, 0.3407, 0.8297], ["O", 0.8453, 0.1601, 0.5845], ["O", 0.0097, 0.935, 0.5817], ["O", 0.4874, 0.0382, 0.7351], ["Sr", 0.4658, 0.7151, 0.8255], ["Mg", 0.0076, 0.581, 0.7159], ["Sr", 0.6599, 0.6871, 0.9369], ["O", 0.5159, 0.3596, 0.9186], ["Sr", 0.284, 0.7032, 0.9492], ["O", 0.4768, 0.5103, 0.9643], ["Sr", 0.3267, 0.0146, 0.932], ["Mg", 0.2857, 0.9663, 0.7284], ["Sr", 0.7709, 0.6795, 0.8325], ["Mg", 0.8019, 0.842, 0.8833], ["Sr", 0.6038, 0.6964, 0.6556], ["O", 0.4459, 0.6279, 0.6195], ["Mg", 0.083, 0.6304, 0.8258], ["Sr", 0.299, 0.9694, 0.6055], ["Mg", 0.9996, 0.2843, 0.6067], ["O", 0.1507, 0.817, 0.8123], ["Mg", 0.4331, 0.5494, 0.7754], ["O", 0.8318, 0.8081, 0.6864], ["O", 0.1753, 0.9826, 0.7588], ["O", 0.82, 0.7808, 0.7877], ["O", 0.9872, 0.5995, 0.8591], ["O", 0.9243, 0.3875, 0.7282], ["Sr", 0.4767, 0.2029, 0.6778], ["Sr", 0.5919, 0.042, 0.7807], ["Sr", 0.2551, 0.2887, 0.928], ["O", 0.6428, 0.9445, 0.6304], ["O", 0.0529, 0.1966, 0.6341], ["Sr", 0.0405, 0.0432, 0.6695], ["Mg", 0.6508, 0.0075, 0.9442], ["O", 0.3318, 0.1754, 0.5855], ["O", 0.9051, 0.6577, 0.7372], ["O", 0.7299, 0.9113, 0.7368], ["O", 0.237, 0.1624, 0.8177], ["O", 0.841, 0.7227, 0.9647], ["Mg", 0.6746, 0.7763, 0.7649], ["Mg", 0.7515, 0.9181, 0.6991], ["O", 0.8371, 0.4064, 0.9078], ["Mg", 0.5109, 0.3592, 0.956], ["O", 0.0512, 0.5065, 0.9649], ["Sr", 0.9254, 0.5979, 0.9404], ["O", 0.3195, 0.7407, 0.5807], ["Mg", 0.6542, 0.292, 0.923], ["Sr", 0.6803, 0.1739, 0.6157], ["Sr", 0.7031, 0.5857, 0.7089], ["O", 0.9881, 0.6586, 0.5701], ["Sr", 0.1061, 0.7296, 0.7682], ["Mg", 0.8228, 0.5193, 0.8806], ["O", 0.6862, 0.3656, 0.962], ["Sr", 0.5347, 0.5081, 0.8822], ["O", 0.4683, 0.9496, 0.9631], ["Mg", 0.9632, 0.7623, 0.6006], ["Mg", 0.5675, 0.9828, 0.6615], ["O", 0.5989, 0.4597, 0.6688], ["Sr", 0.0452, 0.95, 0.8036], ["Sr", 0.1672, 0.3513, 0.8246], ["O", 0.6514, 0.8152, 0.581], ["Sr", 0.8481, 0.1923, 0.8959], ["Sr", 0.74, 0.1578, 0.7189], ["O", 0.5176, 0.0134, 0.585], ["O", 0.073, 0.3318, 0.9148], ["Sr", 0.3345, 0.2226, 0.7722], ["O", 0.1299, 0.0425, 0.9143], ["O", 0.9244, 0.3909, 0.6245], ["O", 0.244, 0.3878, 0.7769], ["O", 0.6312, 0.7447, 0.8615], ["Sr", 0.84, 0.5511, 0.6465], ["O", 0.3166, 0.0107, 0.8697], ["O", 0.093, 0.7647, 0.6266], ["Sr", 0.946, 0.9946, 0.9448], ["O", 0.6677, 0.8586, 0.9639], ["Sr", 0.8004, 0.0244, 0.8316], ["O", 0.2157, 0.0205, 0.697], ["O", 0.7864, 0.7117, 0.6192], ["O", 0.1178, 0.2606, 0.9664], ["O", 0.2571, 0.7467, 0.906], ["Sr", 0.1943, 0.8141, 0.6725], ["Sr", 0.1683, 0.1263, 0.8688], ["O", 0.8272, 0.1612, 0.9611], ["O", 0.9499, 0.5148, 0.7965], ["Sr", 0.0927, 0.8188, 0.8821], ["Sr", 0.0078, 0.3561, 0.7683], ["O", 0.9373, 0.2493, 0.8519], ["O", 0.408, 0.0054, 0.6484], ["O", 0.9094, 0.1077, 0.695], ["O", 0.9413, 0.9191, 0.8532], ["O", 0.5593, 0.973, 0.8326], ["Sr", 0.362, 0.0115, 0.8253], ["Mg", 0.508, 0.8309, 0.6013], ["Sr", 0.4505, 0.7954, 0.7288], ["Sr", 0.1342, 0.5045, 0.8793], ["Sr", 0.9455, 0.319, 0.6703], ["Sr", 0.7404, 0.5305, 0.7739], ["O", 0.1557, 0.8158, 0.9621], ["O", 0.6769, 0.4494, 0.8544], ["Sr", 0.1655, 0.5944, 0.6128], ["Sr", 0.9701, 0.9077, 0.7308], ["Mg", 0.003, 0.3276, 0.9494], ["O", 0.1611, 0.3905, 0.5841], ["Mg", 0.6134, 0.6471, 0.5992], ["O", 0.5458, 0.2326, 0.7968], ["O", 0.2083, 0.7551, 0.7238], ["O", 0.4919, 0.7586, 0.7766], ["O", 0.5365, 0.5447, 0.8071]]}, "definitions": "The barrier for holes is the channel's valence edge less the insulator's, and that for electrons is the insulator's conduction edge less the channel's. By our own rule, the glass's valence edge passes over one filled level for every 20 anions, which in oxides usually puts it 0.2 to 0.7 eV under the highest, and with nitrogen can put it further. Its conduction edge passes over up to as many empty levels that are spread over fewer than ten atoms.", "run_times": ["r²SCAN and HSE06 on the channel's crystal (4 atoms): 11 s on 16 vCPUs (Intel Xeon).", "melt, quench and vibrations of the glass with PET-MAD, 6 runs (108 atoms): 1,718 to 2,074 s each on 4 vCPUs (AMD EPYC).", "r²SCAN relaxation of the glass in the DFT code, 6 runs (108 atoms): 118 to 768 s each on 16 vCPUs (AMD EPYC, Intel Xeon).", "levels of the glass in the DFT code, once with HSE06 and twice with dielectric-dependent PBE0, 6 runs (108 atoms): 316 to 507 s each on 16 vCPUs (AMD EPYC, Intel Xeon).", "melt and quench of the insulator on the channel with PET-MAD, 10 runs (291 atoms): 641 to 1,839 s each on 16 vCPUs (AMD EPYC, Intel Xeon).", "r²SCAN relaxation of the stack in the DFT code, 10 runs (381 atoms): 611 to 1,734 s each on 16 vCPUs (AMD EPYC, Intel Xeon)."]}